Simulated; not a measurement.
{"property": "how strain changes a point defect's energies", "host": "bcc Nb", "formula": "Nb", "defect": "Pt on a site of Nb", "symbol": "Pt_Nb", "method": "Plane-wave PAW DFT, in a supercell of 128 sites with 6×6×6 k-points, Methfessel–Paxton smearing of 0.2 eV and the defect's own symmetry, at 0 K and without vibrations, dispersion or spin–orbit coupling. It started on that site and was rattled and relaxed, and no other site was searched. PBEsol relaxed the atoms to 0.005 eV/Å without strain, and to 0.01 at each strain of the series. r²SCAN and RPBE each moved the atoms again, without strain. Each method has its own lattice and elastic constants, and its cutoff's middle is 390 eV in PBEsol, 570 eV in r²SCAN and 390 eV in RPBE. Each relaxed cell was searched for lower electronic states of that symmetry. A strained one starts from the unstrained structure and magnetic order, so another form may come lower under strain. Dipoles come from the stress less the perfect supercell's, averaged over the defect's own symmetry.", "known_error": "On about 4×4×4 k-points the main method (PBEsol, or RPBE in Fe, Co and Ni) missed 63 measured volumes of solutes and vacancies in elemental metals by just over 25% of their mean size on average, with every clear sign right, which narrowly fails a mark that was set beforehand. It was worst in iron and for both vacancies that were checked, whose contractions came out about twice the measured ones. No compound was checked. The series' departures from straight lines depend on the k-mesh, and are unsure.", "definitions": "Strain and stress are positive in tension. The conventional cell's a lies along x and its b in the plane of x and y, and tensors are listed as xx, yy, zz, yz, xz and xy. The elastic dipole is minus the formation energy's slope in the strain, with the atoms' chemical potentials fixed. The relaxation volume is that energy's slope in the pressure, where 1 Å³ is 6.24 meV/GPa. It's the crystal's change of volume at a fixed number of sites. An atom's listed neighbours are only its nearest, and may leave out bonds that are over about a tenth longer. Under biaxial strain the crystal is a film on the named plane with a free face, and under uniaxial stress a bar along the named direction with free sides, both by linear elasticity.", "notes": ["PBEsol's C44 for niobium is about half the measured one."], "host_crystal": {"space_group": "Im-3m", "a_b_c_Å": {"PBEsol": [3.271, 3.271, 3.271], "r²SCAN": [3.303, 3.303, 3.303], "RPBE": [3.329, 3.329, 3.329]}, "volume_per_atom_Å3": {"PBEsol": 17.51, "r²SCAN": 18.02, "RPBE": 18.45}, "bulk_modulus_GPa": {"PBEsol": 182, "r²SCAN": 175, "RPBE": 163}, "elastic_constants_in_PBEsol_GPa": {"C11": 265, "C12": 141, "C44": 15}}, "structure_in_PBEsol": {"point_group_within_0.04_Å": "m-3m", "in_words": "One Pt has 8 Nb at 2.83 Å, and lies on a site of Nb, which in the perfect crystal has 8 neighbours at a mean 2.83 Å.", "nearest_atoms_Å": ["Pt 0.00 0.00 0.00", "Nb 1.64 1.64 -1.64", "Nb -1.64 -1.64 1.64", "Nb -1.64 -1.64 -1.64", "Nb -1.64 1.64 -1.64", "Nb 1.64 1.64 1.64", "Nb 1.64 -1.64 -1.64", "Nb 1.64 -1.64 1.64", "Nb -1.64 1.64 1.64"]}, "Bader_charges_and_volumes_in_PBEsol": "Pt -1.67 e and 22.3 Å³", "elastic_dipole_eV": {"PBEsol": [-4.7, -4.7, -4.7, 0.0, 0.0, 0.0], "r²SCAN": [-5.1, -5.1, -5.1, 0.0, 0.0, 0.0], "RPBE": [-4.5, -4.5, -4.5, 0.0, 0.0, 0.0]}, "relaxation_volume_Å3": {"PBEsol": -4.1, "r²SCAN": -4.7, "RPBE": -4.4}, "slopes_of_the_formation_energy": {"meV_per_%_of_biaxial_strain": {"(1 1 0)": {"PBEsol": 23, "r²SCAN": 24, "RPBE": 23}}, "meV_per_%_of_strain_under_uniaxial_stress": {"[1 0 0]": {"PBEsol": 14, "r²SCAN": 15, "RPBE": 13}}}, "agreement_of_the_methods": "Each of the defect's volumes and slopes has 3 methods. Of the 3 that aren't close to zero, they agree on every sign, and their range is a median 12% of the largest size.", "series_in_PBEsol": {"hydrostatic_pressure": {"volume_change_%": [-1.5, 0.0, 1.5], "pressure_GPa": [2.82, 0.0, -2.65], "defect": {"change_in_formation_energy_meV": [-70, 0, 70], "mean_distance_from_Pt_to_its_8_nearest_Nb_Å": [2.822, 2.835, 2.847]}}, "biaxial_strain_on_(1 1 0)": {"strain_%": [-2.0, -1.0, 0.0, 1.0, 2.0], "stress_GPa": [-2.98, -1.47, 0.0, 1.09, 1.8], "volume_change_per_unit_strain": 0.49, "defect": {"change_in_formation_energy_meV": [-30, -21, 0, 25, 78], "mean_distance_from_Pt_to_its_8_nearest_Nb_Å": [2.824, 2.83, 2.835, 2.838, 2.841]}}, "uniaxial_stress_along_[1 0 0]": {"strain_%": [-1.0, 0.0, 1.0], "stress_GPa": [-1.64, 0.0, 1.69], "volume_change_per_unit_strain": 0.3, "defect": {"change_in_formation_energy_meV": [-16, 0, 13], "mean_distance_from_Pt_to_its_8_nearest_Nb_Å": [2.831, 2.835, 2.836]}}}, "run_times": ["PBEsol relaxation, in the DFT code (128 atoms): 134 s on 32 vCPUs (AMD EPYC 9755).", "PBEsol relaxation and search for lower states of the perfect supercell, in the DFT code (128 atoms): 96 s on 32 vCPUs (AMD EPYC).", "PBEsol relaxation and search for lower states, in the DFT code (128 atoms): 446 s on 32 vCPUs (Intel Xeon).", "PBEsol relaxations and searches for lower states under strain of the perfect supercell, in the DFT code, 3 runs (128 atoms): 195 to 1,196 s each on 32 vCPUs (AMD EPYC).", "PBEsol relaxations and searches for lower states under strain, in the DFT code, 3 runs (128 atoms): 597 to 1,798 s each on 32 vCPUs (AMD EPYC, AMD EPYC 9755, Intel Xeon).", "r²SCAN relaxation and search for lower states of the perfect supercell, in the DFT code (128 atoms): 273 s on 32 vCPUs (AMD EPYC 9755).", "r²SCAN relaxation and search for lower states, in the DFT code (128 atoms): 1,460 s on 32 vCPUs (Intel Xeon).", "RPBE relaxation and search for lower states of the perfect supercell, in the DFT code (128 atoms): 129 s on 32 vCPUs (AMD EPYC).", "RPBE relaxation and search for lower states, in the DFT code (128 atoms): 259 s on 32 vCPUs (AMD EPYC)."]}